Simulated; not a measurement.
{"formula": "CuSbBO5", "space_group": "C2/c", "property": "altermagnetism and spin splitting", "method": {"name": "r²SCAN+U (U = 3 eV on Cu)", "program": "dft", "known_error": "Its classing of a given order agreed with a second analysis for all 137 antiferromagnets in our tests, so it is as sure as the calculated order and structure."}, "notes": ["These values belong to the calculated collinear order, which may well not be the real one, and another order would have others.", "The values leave out spin–orbit coupling.", "The remaining notes are on the crystal's structure and ground state.", "In our tests on ten oxides and oxychlorides of divalent Cu, the gap in r²SCAN with a U missed measured ones by 0.4 eV on average, and was from 1.0 too narrow to 0.4 too wide.", "r²SCAN+U can choose the wrong magnetic order, or give one to a crystal that really has none."], "structure": {"cell": {"a": 6.728, "b": 7.822, "c": 7.12, "beta": 117.42}, "sites": [["Cu", "4e", 0, 0.3534, 0.25], ["Sb", "4a", 0, 0, 0], ["B", "4e", 0, 0.6778, 0.25], ["O", "4e", 0, 0.1075, 0.25], ["O", "8f", 0.0876, 0.2238, 0.6328], ["O", "8f", 0.1736, 0.4514, 0.8923]], "relaxed_in": "r²SCAN+U (U = 3 eV on Cu)", "starting_structure": "a calculated one from the Alexandria database"}, "values": {"is_altermagnet": false, "largest_spin_moment_within_a_sphere_μB": 0.69}, "ground_state": {"method": "r²SCAN+U", "program": "dft", "energy_above_hull_meV_per_atom": 95, "magnetic_order": "antiferromagnetic"}, "notes_on_the_results": {"notes": ["In the calculated order, spins are opposed in all of the Cu–Cu pairs at 3.95 Å and in all at 4.24 Å. The real crystal's pattern can be another.", "It isn't an altermagnet, since an inversion takes one spin's atoms to the other's, which makes the two spins' bands the same at every k-point. None of the orders that were searched is one."]}}